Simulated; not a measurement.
{"formula": "Sr12Ag6Al", "space_group": "Im-3", "property": "relaxed structure and formation energy", "method": {"name": "r²SCAN", "program": "dft", "known_error": "On alloys and other crystals with few anions or none in our tests, it missed measured formation enthalpies by 0.05 eV per atom and volumes by 1.5% on average. Its competing phases and elements may have used any of our builds. Put on one zero, their energies agreed within 0.13 meV per atom in nine of ten, but about one magnetic run in fifty ended in another state."}, "notes": ["A learned potential took the relaxation's first steps, and DFT finished it. No distortion of lower symmetry was looked for, except any that an order of spins or orbitals brings, so the crystal may be unstable against one.", "The hull is built from a list of measured and predicted phases of these elements, in the same method. Most of those were relaxed by a learned potential and then loosely by DFT, which in a few left the potential's cell as it was.", "In our tests the cohesive energies of 22 transition metals missed by 0.4 eV per atom on average, and a compound carries its elements' errors in proportion.", "The states at the Fermi level are averaged over about 0.1 eV.", "The formation energy is relative to fcc Sr (ferromagnetic in r²SCAN, unlike the real metal; the moments lower that metal by about 8 meV per Sr atom), fcc Ag and fcc Al.", "Our list of phases has no other structure of this formula, so none was compared."], "structure": {"cell": {"a": 11.217}, "sites": [["Sr", "24g", 0, 0.181, 0.2945], ["Ag", "12e", 0.1234, 0, 0.5], ["Al", "2a", 0, 0, 0]], "relaxed_in": "r²SCAN", "before_relaxation": {"source": "a calculated one from the Alexandria database", "space_group": "Im-3", "cell": {"a": 11.235}, "sites": [["Sr", "24g", 0, 0.181, 0.2925], ["Ag", "12e", 0.1253, 0, 0.5], ["Al", "2a", 0, 0, 0]]}}, "values": {"formation_energy_eV_per_atom": -0.168, "energy_above_hull_meV_per_atom": 45, "cohesive_energy_eV_per_atom": 2.4, "band_gap_eV": 0.0, "states_at_fermi_level_per_eV_per_atom": 0.76, "unenhanced_sommerfeld_coefficient_mJ_per_K2_per_mol_of_atoms": 1.79, "density_g_per_cm3": 4.06, "volume_Å3_per_atom": 37.14, "magnetic_order": "none", "dimensions_of_bonding": 3, "is_polar": false, "nearest_neighbours_Å": {"Ag–Ag": 2.77, "Sr–Ag": 3.18, "Sr–Al": 3.88}, "neighbours": {"Sr": "4 Ag (1 at 3.18, 2 at 3.37 and 1 at 4.06 Å), 1 Al at 3.88 Å and 5 Sr (1 at 4.06 and 4 at 4.08 Å)", "Ag": "1 Ag at 2.77 Å and 8 Sr (2 at 3.18, 4 at 3.37 and 2 at 4.06 Å)", "Al": "12 Sr at 3.88 Å [icosahedron]"}, "lowest_mixture_of_other_formulas": [{"formula": "Sr3Ag2", "space_group": "R-3", "share_of_atoms": 0.545, "formation_energy_eV_per_atom": -0.236, "structure_is_from": "the Materials Project"}, {"formula": "Sr5Ag2", "space_group": "C2/c", "share_of_atoms": 0.342, "formation_energy_eV_per_atom": -0.168, "structure_is_from": "Alexandria"}, {"formula": "Sr8Al7", "space_group": "P2_13", "share_of_atoms": 0.113, "formation_energy_eV_per_atom": -0.244, "structure_is_from": "the Materials Project"}], "energy_above_that_mixture_meV_per_atom": 45}, "notes_on_the_results": {"notes": ["No lower state came from starting with parallel spins. The first, coarse run had moments, which died in the relaxation."]}, "run_times": {"relaxation_and_ground_state": ["The learned potential PET-MAD, first guess at the structure, which DFT may not use (19 atoms): 10 s on 4 vCPUs (Intel Xeon).", "r²SCAN single point, 2 runs (19 atoms): 19 s (4×4×4 k-mesh, light settings) and 73 s (3×3×3 k-mesh, spin-polarised) on 4 vCPUs (Intel Xeon).", "r²SCAN single point, 2 runs (19 atoms, 4×4×4 k-mesh, spin-polarised, light settings): 9 to 16 s each on 16 vCPUs.", "r²SCAN relaxation, 3 runs (19 atoms): from 8 s (5×5×5 k-mesh, 2 steps) to 81 s (4×4×4 k-mesh, spin-polarised, 5 steps) on 16 vCPUs, summing to 2.7 min.", "r²SCAN single point with band energies (19 atoms, 4×4×4 k-mesh, bands at 38 k-points): 21 s on 16 vCPUs (Intel Xeon).", "Together these used 62 vCPU-minutes."]}}